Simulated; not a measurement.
{"formula": "ScTaRu2", "space_group": "Fm-3m", "property": "optical response and colour of a metal", "method": {"name": "r²SCAN", "program": "our DFT code", "known_error": "In our tests on 21 metals, its reflectance near 633 nm missed the measured one by 4 percentage points in the median, but by 19 to 28 in copper, TiN and AuAl₂, and in an earlier test by 38 in VN."}, "notes": ["The spectrum is that of independent particles, without local fields or spin–orbit coupling. The free electrons' damping isn't calculated, but taken as 0.1 eV. The transitions between bands are smeared by 0.1 eV, and their lifetimes, which would smooth peaks and dips, are left out.", "A reflectance is a flat surface's at normal incidence, and the colour is that of its mirror reflection in daylight. They and ε are means over polarisations. The film is free-standing and has that mean ε, and the sunlight is AM1.5G. The sphere is far smaller than the wavelength, and a value for a range is a mean over photon energy. The dip is the lowest clear local minimum from 390 to 750 nm, and its place is only rough.", "The lowest plasmon is taken as the first energy at which ε₁ rises through zero with an ε₂ under 2, or under 5 if that zero is sharp. The strongest peak of energy loss can lie far higher. Over 8 eV ε₁ often grazes zero, so the plasmon can be many eV wide, and another zero could have counted. Its energy hasn't been tested against measurement."], "values": {"unscreened_plasma_energy_of_free_electrons_eV": 2.69, "lowest_plasmon_eV": 10.7, "interband_onset_eV": null, "reflectance_percent": {"450 nm": 52, "550 nm": 50, "633 nm": 52, "650 nm": 53}, "permittivity_at_633_nm": {"ε1": 7.3, "ε2": 23}, "dip_in_reflectance": {"wavelength_nm": 570, "reflectance_percent": 49}, "interband_ε2": {"0.5 eV": 86, "0.75 eV": 40, "1 eV": 25, "1.25 eV": 25, "1.5 eV": 27, "2 eV": 22, "3 eV": 23, "5 eV": 14}, "colour_CIELAB": {"L*": 76, "a*": 1, "b*": -2, "C*": 2}, "sunlight_absorbed_by_an_opaque_piece_percent": 45, "daylight_through_a_10_nm_film_percent": 19, "absorption_of_a_small_sphere_in_water_um2_per_um3": {"400 to 700 nm": 8.9, "700 to 1350 nm": 3.9}, "mean_interband_ε2_from_800_to_2500_nm": 36}, "structure": {"cell": {"a": 6.329}, "sites": [["Sc", "4a", 0, 0, 0], ["Ta", "4b", 0.5, 0.5, 0.5], ["Ru", "8c", 0.25, 0.25, 0.25]], "relaxed_in": "r²SCAN", "starting_structure": "a calculated one from the Materials Project"}, "ground_state": {"method": "r²SCAN", "program": "our DFT code", "energy_above_hull_meV_per_atom": 0, "magnetic_order": "none"}, "notes_on_the_results": {"notes": ["The mean ε₁ first rises through zero at 0.28 eV, but with an ε₂ of 132 that is too damped to count as a plasmon. The lowest zero that is sharp, or has little loss, is the plasmon at 10.70 eV.", "The mean ε₂ of the transitions between bands is already over 1 at 0.3 eV, the lowest energy that is looked at, so no onset is given. A clear window, in which it stays under 1 just above the plasmon, is looked for only where the plasmon lies under 5 eV.", "The absorption of a small sphere of it in water has no strong, clear peak between 0.5 and 5 eV, but rises to 38 μm² per μm³ by 5 eV. The sphere's plasmon needs ε₁ near −3.5 and a small ε₂.", "The remaining notes are on the crystal's structure and ground state.", "An estimate puts this formula's other structure higher. It rests on a stored DFT result in ABINIT's r²SCAN, shifted by a fit to the scale of our DFT code's r²SCAN. Only the shift depends on a structure that a learned potential relaxed."]}, "run_times": {"this_property": ["Our DFT code, r²SCAN single point with independent-particle optics (4 atoms, 1,024 k-points, 68 bands, k·p interpolation between the k-points): 28 s on 4 vCPUs (AMD EPYC)."]}}